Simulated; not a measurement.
{"formula": "ScHCl2", "space_group": "P6_3/mmc", "property": "effective masses", "method": {"name": "r²SCAN+rVV10 without spin–orbit coupling or phonons, as the bare bands' conductivity masses, averaged over each edge's carriers at 300 K", "program": "The DFT code and BoltzTraP2 26.3.1"}, "notes": ["A carrier's mass is the harmonic mean over directions.", "The distance to the next band is the least at one k-point, among the states within 0.1 eV of the edge.", "Coordinates of k are in the reciprocal axes of the conventional cell.", "The remaining notes are on the crystal's structure and ground state.", "The gap of a halide in r²SCAN+rVV10 is typically 25 to 35% too narrow, by our tests."], "caution": "Some of these results are doubtful; see the notes after them.", "structure": {"cell": {"a": 3.464, "c": 12.882}, "sites": [["Sc", "2b", 0, 0, 0.25], ["H", "2c", "1/3", "2/3", 0.25], ["Cl", "4f", "1/3", "2/3", 0.6184]], "relaxed_in": "r²SCAN+rVV10", "starting_structure": "a calculated one from the Open Quantum Materials Database"}, "values": {"electron_mass_mₑ": 3.3, "electron_masses_by_direction_mₑ": {"in the ab plane": 4.0, "along c": 2.5}, "electron_density_of_states_mass_mₑ": 9.7, "effective_density_of_conduction_states_at_300_K_per_cm3": 7.5e+20, "conduction_bottom_at": "near k = (0.13, 0, 0)", "distance_to_the_next_conduction_band_eV": 0.0, "hole_mass_mₑ": 1.3, "hole_masses_by_direction_mₑ": {"in the ab plane": 1.7, "along c": 0.89}, "hole_density_of_states_mass_mₑ": 1.5, "effective_density_of_valence_states_at_300_K_per_cm3": 4.7e+19, "valence_top_at": "Γ", "distance_to_the_next_valence_band_eV": 0.37}, "ground_state": {"method": "r²SCAN+rVV10", "program": "dft", "energy_above_hull_meV_per_atom": 0, "magnetic_order": "none"}, "notes_on_the_results": {"notes": ["The conduction band comes within 0.02 eV of its bottom at a point near k = (0.08, 0.08, 0) too."], "on_the_method": {"known_error": "We have no test on bands as narrow as its electrons', whose masses depend strongly on the functional, and whose real carriers often hop as small polarons, while in our tests the holes' masses of nine semiconductors were 13% off HSE06's."}}, "run_times": {"this_property": ["r²SCAN+rVV10 single point with band energies, 5 runs (8 atoms, 98 k-points): from 5 s (bands at 106 k-points) to 9 s (bands at 127 k-points) on 4 vCPUs (AMD EPYC), summing to 32 s.", "r²SCAN+rVV10 single point with band energies, 2 runs (8 atoms, 98 k-points, bands at 320 k-points): 6 to 7 s each on 16 vCPUs (AMD EPYC).", "BoltzTraP2, band interpolation and Boltzmann transport (8 atoms, 8 bands, 296 irreducible k-points): 49 s on 4 vCPUs (AMD EPYC).", "Together these used 8.9 vCPU-minutes."]}}